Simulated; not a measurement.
{"formula": "Ba3SrZn2", "space_group": "P4/mmm", "property": "magnetic ground state among collinear orders", "method": {"name": "r²SCAN", "program": "dft", "known_error": "On metals with no moment on V to Ni or in an f shell in our tests, it told rightly whether a magnet has a net moment or is an antiferromagnet in 4 of 7, gave moments to 7 of 18 that have no magnetic order, and made weak magnets' moments several times too large. Its competing phases and elements may have used any of our builds. Put on one zero, their energies agreed within 0.13 meV per atom in nine of ten, but about one magnetic run in fifty ended in another state."}, "notes": ["The moments are spins alone, and a site's is that within a sphere whose radius is about 0.4 of its atom's shortest bond."], "caution": "Some of these results are doubtful; see the notes after them.", "values": {"magnetic_order": "ferromagnetic", "kind_of_order_is_decided_in_this_method": false, "net_moment_μB_per_formula_unit": 0.66, "magnetisation_T": 0.03, "site_moments_μB": {"Sr": 0.1, "Zn": 0.05}, "spin_polarisation_at_fermi_level_percent": -11, "list_of_orders": [{"order": "parallel spins", "energy_meV_per_magnetic_atom": 0}, {"order": "no moments", "energy_meV_per_magnetic_atom": 12.9}]}, "structure": {"cell": {"a": 4.144, "c": 14.92}, "sites": [["Ba", "1a", 0, 0, 0], ["Ba", "2g", 0, 0, 0.265], ["Sr", "1d", 0.5, 0.5, 0.5], ["Zn", "2h", 0.5, 0.5, 0.1395]], "relaxed_in": "r²SCAN", "starting_structure": "a calculated one from the Alexandria database"}, "ground_state": {"method": "r²SCAN", "program": "dft", "energy_above_hull_meV_per_atom": 27}, "notes_on_the_results": {"notes": ["By their coarse meshes of k-points, the list's energies can be several meV off.", "The polarisation is averaged over about 0.1 eV, and is negative since it favours the minority spin.", "Another structure of this formula, one from OQMD in space group P4mm, lies 23 meV per atom below the crystal.", "The magnetic order is undecided, since no order with opposed spins was tried. The values are for parallel spins. DFT often gives a metal weak moments that the real one lacks, so this one's may not be real.", "This is the lowest state found from two collinear starts. The list's distances and energies, per Sr, are from rougher runs with fewer k-points, on the structure relaxed from parallel spins. With the two compared states relaxed and with the full k-points, the best other state lies 15.4 meV per Sr higher. Most of the moment lies outside the spheres of the atoms that count as magnetic, so these energies aren't couplings between those atoms' spins."]}}